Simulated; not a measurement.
{"material": "amorphous HfO₂ on 3C-SiC", "family": "amorphous insulators on silicon, germanium and other cubic channels", "design": {"channel": "3C-SiC", "host": "Hf", "guest": "Hf", "share": 0.1, "nitrogen": 0}, "what": "one periodic stack of amorphous HfO₂ and 3C-SiC(001), with two interfaces", "formula": "Hf26C60O72Si70", "method": "A stack is periodic, with two abrupt interfaces on 3C-SiC(001), and has no native oxide, interlayer, hydrogen or fixed charge. Both of the channel's faces end in Si. The insulator has just enough extra anions to take the electrons of the faces' cut bonds. The insulator was melted and quenched between the faces by the learned potential PET-MAD, with every mass set to 25 u, under restraints that keep the channel whole, its back bonds free of anions, the anions apart and the film unpolarised. Then r²SCAN relaxed it for up to about eight steps at one k-point, with the channel's inner planes held, and lined up the two sides by the potentials at their atoms. The insulator's edges are medians over 6 cells of the glass alone, which PET-MAD quenched and r²SCAN relaxed. They are from PBE0 with 1/ε∞ of exact exchange, in one snapshot of PET-MAD's zero-point and 300 K vibrations. The channel's edges are HSE06's at r²SCAN's lattice, with the valence edge raised as spin–orbit coupling raises r²SCAN's. The code is our DFT code, but for the channel's lattice and spin–orbit shift and the glass's ε∞, which are VASP's.", "check_against_measurements": {"summary": "This method failed its check, against internal photoemission from one group on 12 channels and photoemission from seven groups on silicon. Between channels, a change in the insulator's conduction edge over the channel's valence edge was 0.68 eV off (root mean square), where 0.5 was allowed and predicting no change gives 0.70. A change of insulator was 0.69 eV off for electrons, against 0.64, and 0.87 for holes, against 0.92. Without silica, both were about twice as far off as predicting no change. Against internal photoemission, the conduction edges of insulators other than silica lay 0.5 eV too low on silicon, on average, and 0.5 eV too high on germanium. Barriers for holes were 0.7 eV too high on average, and Al₂O₃'s and HfO₂'s on silicon 0.9 to 2.3 eV too high. Nine of the alloy channels weren't compared, SiGe among them. The channel's gap, which the barrier for electrons subtracts, is unchecked, as are the density, the permittivity and the bonds.", "properties": {}}, "caveats": ["The potential feels no long-range field, and it sets where the ions near the interface end up, and so the interface's dipole. Melting eight pairs again in r²SCAN moved their mean barriers by up to 0.7 eV, and the standard errors leave that out.", "A stack has a gap if r²SCAN gives it over 0.3 eV at its one k-point. The others are averaged in, and the mean is unsound if they are the majority.", "By our own rule, a cell is partly crystallised if its cations' strongest Bragg peak is over half a perfect crystal's. Glassy ones have 0.15 to 0.4 of it, and some lie between.", "The hybrid's gaps of these glasses can miss those of real films by about 2 eV either way. Silica's is 9.9 eV against a measured 8.9 (Afanas'ev and Stesmans, 2000)."], "this_stack": {"electron_barrier_ev": 2.585, "hole_barrier_ev": 1.424, "r2scan_gap_at_one_k_point_ev": 2.692}, "mean_of_all_stacks": {"electron_barrier_ev": 2.367, "hole_barrier_ev": 1.643, "percent_with_a_gap": 100.0}, "partly_crystallised": false, "strongest_bragg_peak_of_the_cations": 0.421, "mean_atom_of_the_channel_faces": {"bonds_to_insulator_anions": 2.0, "bonds_to_insulator_cations": 0.0, "bonds_along_the_face": 0.0, "share_with_under_four_bonds": 0.0}, "largest_force_left_ev_angstrom": 0.061, "quench_ps": 13.8, "structure_from_learned_potential": {"lattice_angstrom": [[8.708, 4.354, 0.0], [-4.354, 8.708, 0.0], [0.0, 0.0, 29.072]], "sites_fractional": [["Si", 0.9687, 0.9951, 0.4578], ["Si", 0.3325, 0.1054, 0.4498], ["Si", 0.1849, 0.3938, 0.4463], ["Si", 0.4661, 0.4996, 0.4546], ["Si", 0.3984, 0.8005, 0.4465], ["Si", 0.683, 0.8928, 0.4459], ["Si", 0.6117, 0.2037, 0.4447], ["Si", 0.8987, 0.2979, 0.4479], ["Si", 0.831, 0.5991, 0.4513], ["Si", 0.1134, 0.7043, 0.446], ["C", 0.2504, 0.2449, 0.4125], ["C", 0.3538, 0.9525, 0.4108], ["C", 0.446, 0.6464, 0.4121], ["C", 0.5503, 0.3591, 0.4143], ["C", 0.6501, 0.049, 0.4092], ["C", 0.7483, 0.7398, 0.4137], ["C", 0.8531, 0.449, 0.4115], ["C", 0.9477, 0.1448, 0.4143], ["C", 0.0493, 0.8578, 0.4149], ["C", 0.149, 0.5489, 0.4098], ["Si", 0.0996, 0.1947, 0.3755], ["Si", 0.1989, 0.9047, 0.3755], ["Si", 0.2995, 0.599, 0.3734], ["Si", 0.4, 0.3015, 0.3747], ["Si", 0.5001, 0.0, 0.3727], ["Si", 0.5987, 0.6939, 0.3752], ["Si", 0.6994, 0.4044, 0.375], ["Si", 0.8014, 0.0987, 0.3739], ["Si", 0.8999, 0.8005, 0.3756], ["Si", 0.0001, 0.4996, 0.373], ["C", 0.15, 0.05, 0.337], ["C", 0.45, 0.15, 0.337], ["C", 0.35, 0.45, 0.337], ["C", 0.65, 0.55, 0.337], ["C", 0.55, 0.85, 0.337], ["C", 0.85, 0.95, 0.337], ["C", 0.75, 0.25, 0.337], ["C", 0.05, 0.35, 0.337], ["C", 0.95, 0.65, 0.337], ["C", 0.25, 0.75, 0.337], ["Si", 0.0, 0.0, 0.2995], ["Si", 0.3, 0.1, 0.2995], ["Si", 0.2, 0.4, 0.2995], ["Si", 0.5, 0.5, 0.2995], ["Si", 0.4, 0.8, 0.2995], ["Si", 0.7, 0.9, 0.2995], ["Si", 0.6, 0.2, 0.2995], ["Si", 0.9, 0.3, 0.2995], ["Si", 0.8, 0.6, 0.2995], ["Si", 0.1, 0.7, 0.2995], ["C", 0.25, 0.25, 0.2621], ["C", 0.35, 0.95, 0.2621], ["C", 0.45, 0.65, 0.2621], ["C", 0.55, 0.35, 0.2621], ["C", 0.65, 0.05, 0.2621], ["C", 0.75, 0.75, 0.2621], ["C", 0.85, 0.45, 0.2621], ["C", 0.95, 0.15, 0.2621], ["C", 0.05, 0.85, 0.2621], ["C", 0.15, 0.55, 0.2621], ["Si", 0.1, 0.2, 0.2247], ["Si", 0.2, 0.9, 0.2247], ["Si", 0.3, 0.6, 0.2247], ["Si", 0.4, 0.3, 0.2247], ["Si", 0.5, 1.0, 0.2247], ["Si", 0.6, 0.7, 0.2247], ["Si", 0.7, 0.4, 0.2247], ["Si", 0.8, 0.1, 0.2247], ["Si", 0.9, 0.8, 0.2247], ["Si", 1.0, 0.5, 0.2247], ["C", 0.15, 0.05, 0.1872], ["C", 0.45, 0.15, 0.1872], ["C", 0.35, 0.45, 0.1872], ["C", 0.65, 0.55, 0.1872], ["C", 0.55, 0.85, 0.1872], ["C", 0.85, 0.95, 0.1872], ["C", 0.75, 0.25, 0.1872], ["C", 0.05, 0.35, 0.1872], ["C", 0.95, 0.65, 0.1872], ["C", 0.25, 0.75, 0.1872], ["Si", 0.0, 0.0, 0.1498], ["Si", 0.3, 0.1, 0.1498], ["Si", 0.2, 0.4, 0.1498], ["Si", 0.5, 0.5, 0.1498], ["Si", 0.4, 0.8, 0.1498], ["Si", 0.7, 0.9, 0.1498], ["Si", 0.6, 0.2, 0.1498], ["Si", 0.9, 0.3, 0.1498], ["Si", 0.8, 0.6, 0.1498], ["Si", 0.1, 0.7, 0.1498], ["C", 0.25, 0.25, 0.1123], ["C", 0.35, 0.95, 0.1123], ["C", 0.45, 0.65, 0.1123], ["C", 0.55, 0.35, 0.1123], ["C", 0.65, 0.05, 0.1123], ["C", 0.75, 0.75, 0.1123], ["C", 0.85, 0.45, 0.1123], ["C", 0.95, 0.15, 0.1123], ["C", 0.05, 0.85, 0.1123], ["C", 0.15, 0.55, 0.1123], ["Si", 0.0997, 0.1997, 0.075], ["Si", 0.1992, 0.9023, 0.0751], ["Si", 0.2975, 0.6043, 0.0759], ["Si", 0.3998, 0.3036, 0.0745], ["Si", 0.5034, 0.004, 0.073], ["Si", 0.6001, 0.7012, 0.0758], ["Si", 0.6981, 0.3988, 0.0748], ["Si", 0.7948, 0.0979, 0.0725], ["Si", 0.9001, 0.7983, 0.0748], ["Si", 0.0008, 0.4981, 0.0756], ["C", 0.1495, 0.0514, 0.0366], ["C", 0.4525, 0.1585, 0.0333], ["C", 0.3458, 0.4573, 0.0386], ["C", 0.6481, 0.5498, 0.0384], ["C", 0.5524, 0.8495, 0.037], ["C", 0.8465, 0.9444, 0.0349], ["C", 0.7423, 0.2512, 0.0335], ["C", 0.0487, 0.3483, 0.0375], ["C", 0.9519, 0.6458, 0.0381], ["C", 0.2485, 0.7537, 0.0377], ["Si", 0.9994, 0.997, 0.0003], ["Si", 0.2977, 0.1059, 0.9997], ["Si", 0.1977, 0.4039, 0.0018], ["Si", 0.4895, 0.5255, 0.0032], ["Si", 0.3971, 0.8103, 0.0019], ["Si", 0.7057, 0.8664, 0.9969], ["Si", 0.5859, 0.2405, 0.9922], ["Si", 0.9008, 0.2942, 0.0003], ["Si", 0.8051, 0.5833, 0.0024], ["Si", 0.0995, 0.7001, 0.0013], ["Hf", 0.5959, 0.8839, 0.8033], ["O", 0.5245, 0.592, 0.7047], ["O", 0.813, 0.5165, 0.7373], ["O", 0.9126, 0.7099, 0.5701], ["O", 0.52, 0.5617, 0.5025], ["O", 0.3861, 0.0504, 0.5837], ["O", 0.5941, 0.0255, 0.7487], ["O", 0.6059, 0.1965, 0.9388], ["O", 0.7729, 0.6763, 0.6635], ["O", 0.2927, 0.3991, 0.8555], ["Hf", 0.4036, 0.2422, 0.6139], ["Hf", 0.581, 0.2359, 0.7762], ["O", 0.4439, 0.6659, 0.9743], ["O", 0.9496, 0.146, 0.9742], ["O", 0.0601, 0.2168, 0.6898], ["Hf", 0.5183, 0.5339, 0.5705], ["O", 0.189, 0.0085, 0.7234], ["Hf", 0.7027, 0.1874, 0.5622], ["O", 0.8176, 0.9351, 0.474], ["O", 0.2118, 0.8479, 0.5655], ["O", 0.0505, 0.848, 0.9746], ["O", 0.5374, 0.9168, 0.6579], ["O", 0.6228, 0.1901, 0.6246], ["Hf", 0.0563, 0.3014, 0.622], ["O", 0.2488, 0.2577, 0.9745], ["Hf", 0.4359, 0.5991, 0.7702], ["O", 0.4609, 0.9061, 0.857], ["O", 0.775, 0.5269, 0.4976], ["O", 0.4898, 0.4376, 0.6374], ["O", 0.8901, 0.3965, 0.6644], ["O", 0.5611, 0.1911, 0.8436], ["Hf", 0.1686, 0.0523, 0.5553], ["O", 0.0122, 0.0406, 0.509], ["Hf", 0.4613, 0.3328, 0.8861], ["O", 0.6569, 0.9427, 0.9517], ["Hf", 0.9998, 0.0024, 0.6825], ["O", 0.7219, 0.9899, 0.565], ["O", 0.6228, 0.6833, 0.7974], ["O", 0.5403, 0.8502, 0.4739], ["O", 0.2707, 0.6465, 0.811], ["O", 0.8051, 0.9772, 0.6514], ["Hf", 0.7432, 0.4944, 0.8179], ["O", 0.1233, 0.5976, 0.6672], ["O", 0.0481, 0.0869, 0.6155], ["O", 0.1498, 0.5515, 0.975], ["O", 0.7115, 0.5022, 0.5969], ["Hf", 0.9522, 0.6588, 0.703], ["O", 0.9929, 0.8142, 0.6443], ["Hf", 0.6615, 0.0847, 0.6827], ["O", 0.2562, 0.0576, 0.4939], ["O", 0.6233, 0.4542, 0.8712], ["O", 0.3603, 0.1823, 0.7792], ["O", 0.4026, 0.1454, 0.6834], ["Hf", 0.1139, 0.7002, 0.6036], ["Hf", 0.8955, 0.3084, 0.7313], ["Hf", 0.1288, 0.4806, 0.8136], ["O", 0.5202, 0.394, 0.9697], ["O", 0.4799, 0.156, 0.474], ["O", 0.279, 0.8481, 0.6509], ["O", 0.76, 0.7196, 0.9739], ["O", 0.1511, 0.9413, 0.8237], ["Hf", 0.3189, 0.0445, 0.8317], ["O", 0.9785, 0.6548, 0.4751], ["O", 0.7162, 0.9633, 0.8488], ["O", 0.66, 0.2911, 0.71], ["O", 0.3702, 0.132, 0.893], ["Hf", 0.3314, 0.5496, 0.6731], ["O", 0.5413, 0.4305, 0.7865], ["Hf", 0.6836, 0.4868, 0.6721], ["Hf", 0.4121, 0.8542, 0.6004], ["O", 0.3389, 0.6275, 0.6012], ["O", 0.7778, 0.301, 0.7929], ["Hf", 0.5834, 0.0309, 0.8961], ["O", 0.3118, 0.7209, 0.7236], ["O", 0.8809, 0.2923, 0.5708], ["O", 0.2561, 0.749, 0.4733], ["O", 0.0807, 0.3241, 0.7692], ["Hf", 0.2438, 0.2485, 0.7235], ["Hf", 0.3765, 0.9328, 0.7052], ["O", 0.5849, 0.7377, 0.5841], ["O", 0.2183, 0.2511, 0.5765], ["Hf", 0.7729, 0.8228, 0.6067], ["O", 0.0407, 0.3505, 0.4753], ["O", 0.3498, 0.9561, 0.9745], ["O", 0.849, 0.1078, 0.7201], ["O", 0.7527, 0.2431, 0.4774], ["O", 0.3868, 0.8935, 0.7771], ["O", 0.2504, 0.3523, 0.6556], ["O", 0.9413, 0.5054, 0.8388], ["Hf", 0.8758, 0.5057, 0.5567], ["O", 0.5237, 0.3168, 0.5572], ["O", 0.3116, 0.4459, 0.7367], ["O", 0.9849, 0.8428, 0.7325], ["O", 0.0621, 0.6184, 0.7634], ["O", 0.3191, 0.4378, 0.4755], ["O", 0.8529, 0.4412, 0.9742], ["Hf", 0.1667, 0.803, 0.7728], ["O", 0.0649, 0.496, 0.5846]]}, "structure_after_r2scan": {"lattice_angstrom": [[8.708, 4.354, 0.0], [-4.354, 8.708, 0.0], [0.0, 0.0, 29.072]], "sites_fractional": [["Si", 0.9728, 0.9958, 0.4585], ["Si", 0.3343, 0.1046, 0.4496], ["Si", 0.1874, 0.3947, 0.4464], ["Si", 0.4684, 0.5, 0.4549], ["Si", 0.4, 0.8012, 0.4467], ["Si", 0.6863, 0.8939, 0.4464], ["Si", 0.6133, 0.2047, 0.4453], ["Si", 0.9012, 0.2984, 0.4478], ["Si", 0.8308, 0.5989, 0.4523], ["Si", 0.1146, 0.7044, 0.446], ["C", 0.2509, 0.2446, 0.4129], ["C", 0.3553, 0.9526, 0.4106], ["C", 0.4472, 0.6467, 0.4124], ["C", 0.5521, 0.3597, 0.4145], ["C", 0.6517, 0.0496, 0.4097], ["C", 0.7498, 0.7401, 0.4143], ["C", 0.8535, 0.4497, 0.412], ["C", 0.9495, 0.1451, 0.4145], ["C", 0.0504, 0.8578, 0.4151], ["C", 0.1499, 0.549, 0.41], ["Si", 0.1004, 0.195, 0.3757], ["Si", 0.2, 0.9046, 0.3756], ["Si", 0.3004, 0.5992, 0.3737], ["Si", 0.401, 0.3017, 0.3752], ["Si", 0.5016, 0.0005, 0.373], ["Si", 0.5997, 0.6944, 0.3756], ["Si", 0.7002, 0.4047, 0.3752], ["Si", 0.8024, 0.0987, 0.3742], ["Si", 0.9008, 0.8005, 0.376], ["Si", 0.0006, 0.5, 0.3734], ["C", 0.15, 0.05, 0.337], ["C", 0.45, 0.15, 0.337], ["C", 0.35, 0.45, 0.337], ["C", 0.65, 0.55, 0.337], ["C", 0.55, 0.85, 0.337], ["C", 0.85, 0.95, 0.337], ["C", 0.75, 0.25, 0.337], ["C", 0.05, 0.35, 0.337], ["C", 0.95, 0.65, 0.337], ["C", 0.25, 0.75, 0.337], ["Si", 0.0, 0.0, 0.2995], ["Si", 0.3, 0.1, 0.2995], ["Si", 0.2, 0.4, 0.2995], ["Si", 0.5, 0.5, 0.2995], ["Si", 0.4, 0.8, 0.2995], ["Si", 0.7, 0.9, 0.2995], ["Si", 0.6, 0.2, 0.2995], ["Si", 0.9, 0.3, 0.2995], ["Si", 0.8, 0.6, 0.2995], ["Si", 0.1, 0.7, 0.2995], ["C", 0.25, 0.25, 0.2621], ["C", 0.35, 0.95, 0.2621], ["C", 0.45, 0.65, 0.2621], ["C", 0.55, 0.35, 0.2621], ["C", 0.65, 0.05, 0.2621], ["C", 0.75, 0.75, 0.2621], ["C", 0.85, 0.45, 0.2621], ["C", 0.95, 0.15, 0.2621], ["C", 0.05, 0.85, 0.2621], ["C", 0.15, 0.55, 0.2621], ["Si", 0.1, 0.2, 0.2247], ["Si", 0.2, 0.9, 0.2247], ["Si", 0.3, 0.6, 0.2247], ["Si", 0.4, 0.3, 0.2247], ["Si", 0.5, 1.0, 0.2247], ["Si", 0.6, 0.7, 0.2247], ["Si", 0.7, 0.4, 0.2247], ["Si", 0.8, 0.1, 0.2247], ["Si", 0.9, 0.8, 0.2247], ["Si", 1.0, 0.5, 0.2247], ["C", 0.15, 0.05, 0.1872], ["C", 0.45, 0.15, 0.1872], ["C", 0.35, 0.45, 0.1872], ["C", 0.65, 0.55, 0.1872], ["C", 0.55, 0.85, 0.1872], ["C", 0.85, 0.95, 0.1872], ["C", 0.75, 0.25, 0.1872], ["C", 0.05, 0.35, 0.1872], ["C", 0.95, 0.65, 0.1872], ["C", 0.25, 0.75, 0.1872], ["Si", 0.0, 0.0, 0.1498], ["Si", 0.3, 0.1, 0.1498], ["Si", 0.2, 0.4, 0.1498], ["Si", 0.5, 0.5, 0.1498], ["Si", 0.4, 0.8, 0.1498], ["Si", 0.7, 0.9, 0.1498], ["Si", 0.6, 0.2, 0.1498], ["Si", 0.9, 0.3, 0.1498], ["Si", 0.8, 0.6, 0.1498], ["Si", 0.1, 0.7, 0.1498], ["C", 0.25, 0.25, 0.1123], ["C", 0.35, 0.95, 0.1123], ["C", 0.45, 0.65, 0.1123], ["C", 0.55, 0.35, 0.1123], ["C", 0.65, 0.05, 0.1123], ["C", 0.75, 0.75, 0.1123], ["C", 0.85, 0.45, 0.1123], ["C", 0.95, 0.15, 0.1123], ["C", 0.05, 0.85, 0.1123], ["C", 0.15, 0.55, 0.1123], ["Si", 0.0999, 0.1996, 0.0748], ["Si", 0.1994, 0.902, 0.0749], ["Si", 0.2977, 0.6037, 0.0757], ["Si", 0.4003, 0.3032, 0.0742], ["Si", 0.5037, 0.0036, 0.0729], ["Si", 0.6, 0.7008, 0.0756], ["Si", 0.6983, 0.399, 0.075], ["Si", 0.7956, 0.098, 0.0728], ["Si", 0.9001, 0.798, 0.0748], ["Si", 0.001, 0.4982, 0.0754], ["C", 0.1501, 0.0513, 0.0369], ["C", 0.4543, 0.1582, 0.0331], ["C", 0.3461, 0.4564, 0.0386], ["C", 0.6479, 0.5492, 0.0385], ["C", 0.5525, 0.8492, 0.0372], ["C", 0.8471, 0.9447, 0.0356], ["C", 0.7437, 0.2514, 0.0345], ["C", 0.0491, 0.3485, 0.0376], ["C", 0.9517, 0.6458, 0.0383], ["C", 0.2487, 0.753, 0.0379], ["Si", 0.9996, 0.9969, 0.0009], ["Si", 0.2986, 0.1056, 0.9998], ["Si", 0.1977, 0.4035, 0.0017], ["Si", 0.4897, 0.5239, 0.0032], ["Si", 0.3975, 0.8094, 0.002], ["Si", 0.7068, 0.8673, 0.9979], ["Si", 0.5913, 0.2394, 0.9928], ["Si", 0.9008, 0.2944, 0.0009], ["Si", 0.8046, 0.5837, 0.0028], ["Si", 0.0994, 0.6998, 0.0016], ["Hf", 0.6263, 0.8849, 0.804], ["O", 0.5534, 0.5892, 0.7052], ["O", 0.8426, 0.5165, 0.7386], ["O", 0.938, 0.709, 0.5711], ["O", 0.5235, 0.5605, 0.5029], ["O", 0.4095, 0.0502, 0.5837], ["O", 0.624, 0.0276, 0.75], ["O", 0.6287, 0.2018, 0.94], ["O", 0.8001, 0.6735, 0.6646], ["O", 0.3214, 0.4024, 0.8566], ["Hf", 0.429, 0.2408, 0.6136], ["Hf", 0.6105, 0.2378, 0.7775], ["O", 0.4443, 0.6647, 0.9749], ["O", 0.9495, 0.146, 0.9753], ["O", 0.0895, 0.2164, 0.6905], ["Hf", 0.5455, 0.5352, 0.5707], ["O", 0.2165, 0.0085, 0.7249], ["Hf", 0.7293, 0.1877, 0.5627], ["O", 0.8206, 0.9379, 0.4749], ["O", 0.2337, 0.8485, 0.5667], ["O", 0.0501, 0.8479, 0.9755], ["O", 0.5617, 0.9167, 0.6582], ["O", 0.6514, 0.1918, 0.6255], ["Hf", 0.0808, 0.3019, 0.6226], ["O", 0.2479, 0.2566, 0.9751], ["Hf", 0.4675, 0.5997, 0.7704], ["O", 0.4923, 0.9098, 0.8573], ["O", 0.7788, 0.5301, 0.5001], ["O", 0.5168, 0.4378, 0.6372], ["O", 0.917, 0.395, 0.6655], ["O", 0.5955, 0.1989, 0.8451], ["Hf", 0.1842, 0.0499, 0.5558], ["O", 0.0228, 0.0404, 0.5093], ["Hf", 0.491, 0.3386, 0.8871], ["O", 0.6615, 0.947, 0.9531], ["Hf", 0.0256, 0.0024, 0.6837], ["O", 0.7494, 0.9909, 0.5684], ["O", 0.6528, 0.6846, 0.7981], ["O", 0.5427, 0.8508, 0.474], ["O", 0.3013, 0.6468, 0.8109], ["O", 0.8286, 0.9685, 0.6556], ["Hf", 0.7741, 0.4954, 0.8186], ["O", 0.1507, 0.5969, 0.668], ["O", 0.0651, 0.0871, 0.6162], ["O", 0.1495, 0.5515, 0.9755], ["O", 0.7401, 0.5018, 0.5967], ["Hf", 0.9801, 0.6585, 0.7041], ["O", 0.0196, 0.8136, 0.6453], ["Hf", 0.6872, 0.0855, 0.6837], ["O", 0.2661, 0.0493, 0.4944], ["O", 0.6529, 0.4591, 0.8721], ["O", 0.3898, 0.182, 0.7802], ["O", 0.4307, 0.1458, 0.6838], ["Hf", 0.1396, 0.6992, 0.6045], ["Hf", 0.9253, 0.3091, 0.7327], ["Hf", 0.1588, 0.4808, 0.8142], ["O", 0.5216, 0.3923, 0.9695], ["O", 0.4801, 0.1586, 0.4738], ["O", 0.3021, 0.8529, 0.6514], ["O", 0.7595, 0.7204, 0.9747], ["O", 0.1801, 0.9376, 0.825], ["Hf", 0.3462, 0.0427, 0.8319], ["O", 0.9808, 0.6536, 0.4758], ["O", 0.7469, 0.9648, 0.849], ["O", 0.6874, 0.2925, 0.7112], ["O", 0.4003, 0.135, 0.8924], ["Hf", 0.359, 0.5473, 0.6737], ["O", 0.5703, 0.4316, 0.7877], ["Hf", 0.7113, 0.4839, 0.6719], ["Hf", 0.4367, 0.8553, 0.6009], ["O", 0.3658, 0.6296, 0.6026], ["O", 0.8078, 0.3016, 0.7941], ["Hf", 0.6125, 0.038, 0.8952], ["O", 0.3417, 0.7212, 0.7236], ["O", 0.9058, 0.2938, 0.5711], ["O", 0.2572, 0.7492, 0.4732], ["O", 0.1107, 0.3227, 0.7704], ["Hf", 0.2727, 0.2482, 0.7241], ["Hf", 0.4021, 0.9321, 0.7054], ["O", 0.6106, 0.7378, 0.5846], ["O", 0.2398, 0.247, 0.5771], ["Hf", 0.7987, 0.8206, 0.6084], ["O", 0.0427, 0.3527, 0.4757], ["O", 0.3489, 0.9549, 0.9755], ["O", 0.8767, 0.1106, 0.7206], ["O", 0.7561, 0.244, 0.4779], ["O", 0.4158, 0.8935, 0.7779], ["O", 0.278, 0.3516, 0.6557], ["O", 0.9717, 0.5064, 0.8393], ["Hf", 0.9021, 0.5073, 0.555], ["O", 0.5488, 0.3154, 0.5579], ["O", 0.3409, 0.4447, 0.7373], ["O", 0.0137, 0.8425, 0.7334], ["O", 0.0922, 0.6175, 0.7637], ["O", 0.3211, 0.4387, 0.4755], ["O", 0.8522, 0.4412, 0.9751], ["Hf", 0.1963, 0.802, 0.7733], ["O", 0.0896, 0.4957, 0.5851]]}, "definitions": "The barrier for holes is the channel's valence edge less the insulator's, and that for electrons is the insulator's conduction edge less the channel's. By our own rule, the glass's valence edge passes over one filled level for every 20 anions, which in oxides usually puts it 0.2 to 0.7 eV under the highest, and with nitrogen can put it further. Its conduction edge passes over up to as many empty levels that are spread over fewer than ten atoms.", "run_times": ["r²SCAN and HSE06 on the channel's crystal in our DFT code (8 atoms): 9 s on 16 vCPUs (AMD EPYC).", "melt, quench and vibrations of the glass with PET-MAD, 6 runs (99 atoms): 858 to 1,550 s each on 4 vCPUs (AMD EPYC, Intel Xeon).", "r²SCAN relaxation of the glass in our DFT code, 6 runs (99 atoms): 121 to 575 s each on 16 vCPUs (AMD EPYC, Intel Xeon).", "levels of the glass in our DFT code, once with HSE06 and twice with dielectric-dependent PBE0, 6 runs (99 atoms): 457 to 883 s each on 16 vCPUs (AMD EPYC, Intel Xeon).", "melt and quench of the insulator on the channel with PET-MAD, 10 runs (228 atoms): 994 to 1,746 s each on 16 vCPUs (AMD EPYC).", "r²SCAN relaxation of the stack in our DFT code, 10 runs (228 atoms): 122 to 511 s each on 16 vCPUs (AMD EPYC, Intel Xeon)."]}